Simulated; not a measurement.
{"formula": "Mg6Ni2Sn", "space_group": "Immm", "property": "relaxed structure and formation energy", "method": {"name": "r²SCAN", "program": "dft", "known_error": "On alloys and other crystals with few anions or none in our tests, it missed measured formation enthalpies by 0.05 eV per atom and volumes by 1.5% on average. Its competing phases and elements may have used any of our builds. Put on one zero, their energies agreed within 0.13 meV per atom in nine of ten, but about one magnetic run in fifty ended in another state."}, "notes": ["A learned potential took the relaxation's first steps, and DFT finished it. No distortion of lower symmetry was looked for, except any that an order of spins or orbitals brings, so the crystal may be unstable against one.", "The values with spin–orbit coupling rest on a further run, with no atom moved. All the others leave it out.", "The hull is built from a list of measured and predicted phases of these elements, in the same method. Most of those were relaxed by a learned potential and then loosely by DFT, which in a few left the potential's cell as it was.", "In our tests the cohesive energies of 22 transition metals missed by 0.4 eV per atom on average, and a compound carries its elements' errors in proportion.", "The states at the Fermi level are averaged over about 0.1 eV.", "A label such as Mg1 counts that element's sites, in the structure's order.", "The formation energy is relative to hcp Mg, ferromagnetic fcc Ni and grey Sn.", "Our list of phases has no other structure of this formula, so none was compared.", "r²SCAN puts grey tin, the reference for Sn, about 0.1 eV per atom too far below white tin, the metal (against the real difference in Mehl et al., arXiv:2010.07168). So a metal's formation energy can be about 0.1 eV too high for each Sn atom, as our fit to measured intermetallics also finds, with a wide scatter. That changes its energy above the hull only where elemental Sn is a competing phase."], "values": {"formation_energy_eV_per_atom": -0.111, "energy_above_hull_meV_per_atom": 58, "cohesive_energy_eV_per_atom": 2.65, "band_gap_eV": 0.0, "states_at_fermi_level_per_eV_per_atom": 0.41, "unenhanced_sommerfeld_coefficient_mJ_per_K2_per_mol_of_atoms": 0.98, "density_g_per_cm3": 3.69, "volume_Å3_per_atom": 19.1, "magnetic_order": "none", "formation_energy_with_spin_orbit_eV_per_atom": -0.111, "band_gap_with_spin_orbit_eV": 0.0, "states_at_fermi_level_with_spin_orbit_per_eV_per_atom": 0.42, "dimensions_of_bonding": 3, "is_polar": false, "nearest_neighbours_Å": {"Ni–Ni": 2.29, "Mg–Ni": 2.55, "Ni–Sn": 2.74, "Mg–Sn": 2.92}, "neighbours": {"Mg1": "3 Ni (1 at 2.58 and 2 at 2.67 Å), 10 Mg at 3.00 to 3.47 Å and 1 Sn at 3.20 Å", "Mg2": "2 Ni at 2.55 and 2.64 Å (94° apart), 2 Sn at 2.92 and 2.93 Å and 9 Mg at 3.00 to 3.51 Å", "Mg3": "3 Ni (2 at 2.69 and 1 at 2.84 Å), 2 Sn at 2.97 and 3.23 Å and 9 Mg at 3.02 to 3.48 Å", "Ni1": "8 Mg (2 at 2.55, 4 at 2.67 and 2 at 2.84 Å), 1 Sn at 2.74 Å and 1 Ni at 2.76 Å", "Ni2": "1 Ni at 2.29 Å and 8 Mg (2 at 2.58, 2 at 2.64 and 4 at 2.69 Å)", "Sn1": "2 Ni at 2.74 Å and 8 Mg (4 at 2.93 and 4 at 2.97 Å)", "Sn2": "12 Mg (4 at 2.92, 4 at 3.20 and 4 at 3.23 Å) [icosahedron]"}, "lowest_mixture_of_other_formulas": [{"formula": "Mg2Ni", "space_group": "P6_222", "share_of_atoms": 0.667, "formation_energy_eV_per_atom": -0.123, "structure_is_from": "the Materials Project"}, {"formula": "Mg2Sn", "space_group": "Fm-3m", "share_of_atoms": 0.333, "formation_energy_eV_per_atom": -0.26, "structure_is_from": "the Materials Project"}], "energy_above_that_mixture_meV_per_atom": 58}, "structure": {"cell": {"a": 8.239, "b": 8.912, "c": 9.363}, "sites": [["Mg", "8l", 0, 0.187, 0.167], ["Mg", "8m", 0.2869, 0, 0.2508], ["Mg", "8n", 0.3164, 0.2868, 0], ["Ni", "4e", 0.1674, 0, 0], ["Ni", "4i", 0, 0, 0.3775], ["Sn", "2b", 0, 0.5, 0.5], ["Sn", "2d", 0.5, 0, 0.5]], "relaxed_in": "r²SCAN", "before_relaxation": {"source": "a calculated one from the Alexandria database", "space_group": "Immm", "cell": {"a": 8.348, "b": 8.883, "c": 9.509}, "sites": [["Mg", "8l", 0, 0.185, 0.1646], ["Mg", "8m", 0.2871, 0, 0.2516], ["Mg", "8n", 0.316, 0.2894, 0], ["Ni", "4e", 0.1759, 0, 0], ["Ni", "4i", 0, 0, 0.3762], ["Sn", "2b", 0, 0.5, 0.5], ["Sn", "2d", 0.5, 0, 0.5]]}}, "notes_on_the_results": {"notes": ["No lower state came from starting with parallel or opposed spins."]}, "run_times": {"relaxation_and_ground_state": ["The learned potential PET-OMat, first guess at the structure, which DFT may not use (18 atoms): 8 s on 4 vCPUs (Intel Xeon).", "r²SCAN single point, 3 runs (18 atoms): from 23 s (108 k-points, light settings) to 34 s (96 k-points, light settings) on 4 vCPUs (Intel Xeon), summing to 84 s.", "r²SCAN single point, 9 runs: from 14 s to 41 s (both of those: 18 atoms, 108 k-points, spin-polarised, light settings) on 16 vCPUs (Intel Xeon), summing to 3.6 min.", "r²SCAN relaxation, 2 runs (18 atoms): 12 s (108 k-points, 6 steps) and 34 s (256 k-points, 5 steps) on 16 vCPUs.", "r²SCAN single point with band energies (18 atoms, 5×5×5 k-mesh, bands at 153 k-points): 24 s on 16 vCPUs (Intel Xeon).", "r²SCAN single point with density of states (18 atoms, 4×4×4 k-mesh, 8×8×8 k-mesh for the density of states): 20 s on 16 vCPUs (Intel Xeon).", "r²SCAN+SOC single point with density of states (18 atoms, 4×4×4 k-mesh, 8×8×8 k-mesh for the density of states): 62 s on 16 vCPUs (Intel Xeon).", "Together these used 1.7 vCPU-hours."]}}